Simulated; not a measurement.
{"formula": "La3LuCu2O8", "space_group": "P4mm", "property": "band gap", "method": {"name": "HSE06, without phonons or spin–orbit coupling", "program": "dft", "known_error": "In our tests on nine magnetic oxides of copper, HSE06's gap was always wider than the measured one, by 1.4 eV on average."}, "notes": ["Whether the gap is direct is judged in the zone of the magnetic cell, which is twice as large as the crystal's primitive cell and folds its bands.", "The remaining notes are on the crystal's structure and ground state.", "Without a U, r²SCAN can turn an insulating oxide or halide with moments into a metal.", "r²SCAN can give a metal moments that are too large, or that the real one lacks, and can choose the wrong order."], "values": {"band_gap_eV": 2.1, "gap_type": "indirect", "least_direct_gap_eV": 2.53, "sizes_of_the_largest_moments_within_atomic_spheres_μB": {"Cu": 0.66}}, "structure": {"cell": {"a": 3.938, "c": 12.342}, "sites": [["La", "1a", 0, 0, 0], ["La", "1a", 0, 0, 0.3053], ["La", "1b", 0.5, 0.5, 0.516], ["Lu", "1b", 0.5, 0.5, 0.807], ["Cu", "1a", 0, 0, 0.672], ["Cu", "1b", 0.5, 0.5, 0.1522], ["O", "2c", 0.5, 0, 0.1516], ["O", "2c", 0.5, 0, 0.4099], ["O", "2c", 0.5, 0, 0.6686], ["O", "2c", 0.5, 0, 0.8938]], "relaxed_in": "r²SCAN", "starting_structure": "a guess, made by putting other elements into another crystal's structure, and relaxing or resizing it with learned potentials"}, "ground_state": {"method": "r²SCAN", "program": "dft", "energy_above_hull_meV_per_atom": 35, "band_gap_eV": 0.0, "magnetic_order": "antiferromagnetic"}, "notes_on_the_results": {"notes": ["The structure was relaxed as a metal's, since r²SCAN leaves it no gap."]}, "run_times": {"this_property": ["HSE06 single point with band energies, 4 runs (28 atoms, 75 k-points, spin-polarised): from 2.3 min (bands at 7 k-points) to 4.1 min (bands at 8 k-points) on 32 vCPUs (Intel Xeon), summing to 14 min."]}}